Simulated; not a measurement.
{"title": "Re dissolved in WC", "series": ["Guests in WC, between the sites", "Guests in WC, on the W site", "Re in conducting carbides, between the sites", "Re in conducting carbides, on a metal's site"], "method": "Plane-wave PAW DFT in our DFT code, in a neutral periodic cell of the ideal crystal, of fixed size, at 0 K, with no zero-point energy or spin–orbit coupling. The learned potential PET-OMat-S 1.0 proposed starting structures, and gives none of the values. r²SCAN relaxed them with quicker settings: a 2×2×2 k-mesh, a smearing of 0.2 eV, coarser grids, larger cores for a host's late metals, and plane waves that fade out around 390 eV. r²SCAN's energies are single points at those structures, on a 6×6×6 mesh (interpolated from a coarser one) with that cutoff at 450 eV and a search for lower electronic and magnetic states, and are extrapolated from a smearing of 0.1 eV to none. PBEsol, RPBE and optB86b-vdW gave single points on the coarse mesh, with spin only where r²SCAN has moments and with those structures stretched to each one's own lattice, and take r²SCAN's correction for the mesh.", "definitions": "A solution energy is that of putting one guest atom in the crystal, and is positive where that costs energy. The guest comes from hexagonal close-packed Re. A removed host atom goes to a reservoir at either of two limits. Each is where the host meets that pure element (body-centred cubic W; diamond) or, if that comes first, where the other element's vacancies cost nothing. Each method has its own limits, which are named as in r²SCAN. These are outer bounds, which ignore antisites, the host's other compounds and any that the guest would form. A relaxation volume is by how much the defect would swell the crystal at a fixed shape (which the bulk modulus also assumes), from the cell's pressure. The strain energy is roughly what that swelling would take off the solution energy, and hasn't been taken off. A route's highest saddle includes the making of any vacancy, and so is its activation energy in equilibrium, along its easiest direction. Routes and sites that aren't listed aren't compared, and may be lower.", "known_errors": "These solution energies haven't been checked against measurements. Interstitials' barriers in compounds haven't been checked against measurements. In compounds, activation energies were on average 51% off the measured ones, and 9 of 10 were too high. That misses our mark for the values. In tests, a final mesh 1.6 times as dense moved 9 solution energies by 0.03 eV on average (0.9% of their size, and 0.06 eV at most). Cells of twice the size moved 15 solution energies by 0.05 eV on average (1.4% of their size, and 0.19 eV at most). VASP in our DFT code's place moved 9 solution energies by 0.01 eV on average (0.3% of their size, and 0.03 eV at most).", "host": {"name": "WC", "structure": "WC type", "space_group": "P-6m2 (187)", "r²SCAN lattice constants, Å": [2.913, 2.913, 2.836], "r²SCAN bulk modulus, GPa": 404, "supercell": "128 sites, at least 11.34 Å from their images", "formation energy, eV per atom": {"r²SCAN": -0.23, "PBEsol": -0.25, "RPBE": -0.2, "optB86b-vdW": -0.25}, "r²SCAN mean Bader charges, e": {"W": 1.49, "C": -1.49}, "r²SCAN chemical potentials, in eV from the pure elements'": {"W-rich": {"W": 0.0, "C": -0.46}, "C-rich": {"W": -0.46, "C": 0.0}}}, "sites": {"on the W site": {"solution energy, eV": {"against pure W": {"r²SCAN": 0.07, "PBEsol": 0.14, "RPBE": 0.14, "optB86b-vdW": 0.18}, "W-rich": {"r²SCAN": 0.07, "PBEsol": 0.14, "RPBE": 0.14, "optB86b-vdW": 0.18}, "C-rich": {"r²SCAN": -0.39, "PBEsol": -0.36, "RPBE": -0.27, "optB86b-vdW": -0.31}}, "agreement": "r²SCAN, PBEsol, RPBE and optB86b-vdW put its value against pure W from 0.07 to 0.18 eV, a spread of 157% of r²SCAN's value.", "in r²SCAN": {"guest's nearest atoms' distances, Å": {"C": [2.18, 2.18, 2.18, 2.18, 2.18, 2.18], "W": [2.84, 2.84]}, "guest's Bader charge, e": 1.04, "guest's Bader volume, Å³": 12.4, "guest's moment, μB": 0.0, "relaxation volume, Å³": -1.1, "those distances in the perfect crystal, Å": {"C": [2.2, 2.2, 2.2, 2.2, 2.2, 2.2], "W": [2.84, 2.84]}, "guest's distance from the site, Å": 0.0, "largest move of a host atom, Å": 0.02, "strain energy of the fixed cell, eV": 0.0, "atoms around the guest (x y z from it, Å)": "C 1.45 -0.84 -1.40; C 1.45 -0.84 1.40; C 0.00 1.67 1.40; C 0.00 1.67 -1.40; C -1.45 -0.84 -1.40; C -1.45 -0.84 1.40; W 0.00 0.00 -2.84; W 0.00 0.00 2.84; W 2.91 0.00 0.00; W 1.45 2.52 0.00; W -1.45 2.52 0.00; W 1.46 -2.52 0.00; W -1.46 -2.52 0.00; W -2.91 0.00 0.00"}}, "added, as an interstitial": {"solution energy, eV": {"r²SCAN": 11.62, "PBEsol": 11.38, "RPBE": 11.16, "optB86b-vdW": 11.36}, "agreement": "r²SCAN, PBEsol, RPBE and optB86b-vdW put it from 11.16 to 11.62 eV, a spread of 4% of r²SCAN's value.", "in r²SCAN": {"form": "The guest lies off the sites, 0.95 Å from the nearest. Empty or shared site: C (0.9 Å from the guest). An atom of C (2.1 Å from the guest) lies off the sites, 1.53 Å from an atom of C.", "guest's nearest atoms' distances, Å": {"C": [2.11, 2.17, 2.19], "W": [2.34, 2.34, 2.37, 2.37]}, "guest's Bader charge, e": -0.1, "guest's Bader volume, Å³": 13.4, "guest's moment, μB": 0.0, "relaxation volume, Å³": 20.2, "atoms around the guest (x y z from it, Å)": "C 2.03 -0.56 0.00; C -0.68 -2.06 0.00; C -2.12 0.52 0.00; W -0.77 1.54 1.59; W -0.77 1.54 -1.59; W 0.86 -1.44 1.68; W 0.86 -1.44 -1.68; W -2.13 -1.18 1.43; W -2.13 -1.18 -1.43; W 2.20 1.32 -1.44; W 2.20 1.32 1.44; C 0.80 0.51 -2.89; C 0.80 0.51 2.89; C 2.34 -2.06 0.00; C -0.70 3.09 0.00", "strain energy of the fixed cell, eV": 0.39}}}, "compared": {"W-rich": {"lowest of these sites": {"r²SCAN": "W site", "PBEsol": "W site", "RPBE": "W site", "optB86b-vdW": "W site"}, "each route's highest saddle over the guest on its lowest site, eV": {"as an interstitial": {"r²SCAN": 13.43, "PBEsol": 13.03, "RPBE": 12.78, "optB86b-vdW": 12.94}, "by W vacancies": {"r²SCAN": 10.57, "PBEsol": 10.84, "RPBE": 9.96, "optB86b-vdW": 10.52}}, "lowest of these routes": {"r²SCAN": "by W vacancies", "PBEsol": "by W vacancies", "RPBE": "by W vacancies", "optB86b-vdW": "by W vacancies"}}, "C-rich": {"lowest of these sites": {"r²SCAN": "W site", "PBEsol": "W site", "RPBE": "W site", "optB86b-vdW": "W site"}, "each route's highest saddle over the guest on its lowest site, eV": {"as an interstitial": {"r²SCAN": 13.89, "PBEsol": 13.53, "RPBE": 13.19, "optB86b-vdW": 13.43}, "by W vacancies": {"r²SCAN": 10.11, "PBEsol": 10.35, "RPBE": 9.55, "optB86b-vdW": 10.03}}, "lowest of these routes": {"r²SCAN": "by W vacancies", "PBEsol": "by W vacancies", "RPBE": "by W vacancies", "optB86b-vdW": "by W vacancies"}}}, "run_times": ["r²SCAN relaxation of the perfect supercell, in our DFT code (128 atoms): 47 s on 16 vCPUs (AMD EPYC).", "r²SCAN single points at the full cutoff, on the fine mesh with a search for lower electronic states, and on the coarse mesh, in our DFT code (128 atoms): 473 s on 16 vCPUs (AMD EPYC).", "single points in PBEsol, RPBE, optB86b-vdW, in our DFT code (128 atoms): 138 s on 8 vCPUs (AMD EPYC).", "relaxations of a reference crystal or molecule in each functional, in our DFT code, 8 runs (1 to 8 atoms): 5 to 17 s each on 8 vCPUs (AMD EPYC).", "a search for single sites' forms with the learned potential PET-OMat-S 1.0, which only proposes structures (128 atoms): 107 s on 4 vCPUs (AMD EPYC).", "r²SCAN relaxations of one site, in our DFT code (128 atoms): 220 s on 8 vCPUs (Intel Xeon 6975P-C).", "r²SCAN single points at the full cutoff, on the fine mesh with a search for lower electronic states, and on the coarse mesh, in our DFT code, 4 runs (128 to 129 atoms): 29 to 43 s each on one H100.", "single points in PBEsol, RPBE, optB86b-vdW, in our DFT code, 2 runs (128 to 129 atoms): 10 to 17 s each on one H100.", "a search for forms and paths with the learned potential PET-OMat-S 1.0, which only proposes structures (129 atoms): 4,633 s on 8 vCPUs (Intel Xeon).", "a stretch of the search for the lowest path, which is many r²SCAN relaxations and elastic bands, in our DFT code (129 atoms): 1,258 s on one H100."]}